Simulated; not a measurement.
{"step": "Al(C2H5)(acac)* → Al(acac)* + C2H5*", "abbreviations": {"acac": "acetylacetonate, C5H7O2"}, "face": "θ-CuAl₂(001)", "about": "Part of a network of reactions for the thermal atomic layer deposition of CuAl2 on itself. The slab was cut from the crystal at rev-vdW-DF2's lattice (a = 6.044, c = 4.870 Å), and is 7.1 Å thick, with its lowest 55% of atoms held and Al outermost. In rev-vdW-DF2 it had the lowest surface energy of 29 endings of 9 low-index faces that aren't polar, each in its smallest cell, at chemical potentials midway between those of the film's equilibria with its two neighbouring solids. In rev-vdW-DF2's tests of this slab with Cl, CO and an adatom, a finer k-mesh than the energies' moved an energy of adsorption by up to 0.07 eV (5.8%), a wider cell (where the site was the same) by 0.02 eV (1.8%), and more held layers by 0.10 eV (8.0%), where the percentages are of those energies' mean size. The film is taken to be this form of the crystal, though it may grow in another, or be amorphous.", "method": "Plane-wave PAW DFT in our DFT code. rev-vdW-DF2 made the structures and vibrations, from starts that learned potentials proposed, and r²SCAN+rVV10, optB88-vdW and RPBE are single points on those structures. optB88-vdW is close kin to rev-vdW-DF2, so their agreement shows little, and RPBE has no dispersion, so it binds large fragments too weakly. A star marks what is adsorbed. Each fragment is alone in its cell on a clean face, where a film that grows is crowded and rough. Energies are electronic, with no zero-point energy unless they say so. The slab is Al80Cu30, with its lowest 60 atoms held, in a cell of 1.83 nm² by 27.5 Å, with a dipole correction. Its k-mesh is 2×2 shifted for structures and 3×3 for energies, which are extrapolated from a Gaussian smearing of 0.2 eV. Each energy had a search for lower electronic states. rev-vdW-DF2's also tested for a magnet, and the other methods have spin only where it found one. Wavenumbers are with the slab held still, so by the reduced mass the stretch of a bond to one of its atoms is too low, by up to about half where that atom is much the lighter. Reactants and products are each at their lowest found, and apart, from runs that aren't among those timed here. Atoms count as bonded within 1.22 times the sum of their covalent radii plus 0.1 Å, and hollows of different stacking aren't told apart.", "search": "The learned potential PET-MAD began 18 scans and 40 guesses with the bonds half made, and refined the lowest, which it also tried at 24 other places. Another learned potential climbed from 32 copies of the lowest tops. DFT tried 3 of the lowest paths, and a lower one may exist. Moves between sites and conformers are taken to be faster than the step. One calculator jumped between all these structures, which is the likely cause of any warning on its trajectory's energy.", "known_errors": ["Against 15 barriers of small molecules on Ru, Rh, Ir and NiAl, derived from measurements (three are those of functionals that match molecular beams, one of them RPBE), the mean absolute error was 0.41 eV (46% of the mean size) in rev-vdW-DF2, 0.50 (55%) in r²SCAN+rVV10, 0.35 (39%) in optB88-vdW and 0.16 (18%) in RPBE. On average rev-vdW-DF2 put the 7 from the gas 0.56 eV (77%) too low, the 5 splittings on the surface 0.29 eV (31%) too low and the 3 recombinations 0.28 eV (22%) too high. In rev-vdW-DF2, 29 differences between them of over 0.2 eV (0.87 on average) were 58% off, and 86% had the right sign. So rev-vdW-DF2 missed our pass mark (0.2 eV and 25%, with differences under 50% off and 85% right in sign). RPBE met it. Trends between faces are barely tested. No measured case had a halogen, a precursor or a large ligand, or was on Mo or a silicide.", "In all 26 whole reactions that were checked against tabulated enthalpies (of metal halides, carbonyls and RuO₄), all four methods put the way from the gaseous precursor to the film too far uphill, by a mean 1.6 to 1.9 eV a molecule (47% to 57% of the mean size). Their spread doesn't show this error, and how it's shared among the steps is unknown.", "A random 162 steps were searched again on PET-MAD alone, about three times as hard and from another seed. In rev-vdW-DF2 its top was over 0.1 eV lower (about 14% of a typical barrier) in 24, and that much higher in 11. Only 10 of the lower ones were converged saddles that lead to the products, and those were at most 0.5 eV lower.", "As a test of the program alone, VASP made r²SCAN+rVV10 single points on the same structures for 1099 steps of smaller fragments without spin. Its barriers differed from our DFT code's by a mean 0.004 eV (0.6% of their mean size), and by at most 0.03."], "outcome": "The top is a saddle that was converged on DFT's forces, with a negative curvature along its mode. DFT relaxations from its two sides gave the structures before and after it. Those could stop at 0.05 eV/Å, so either may be a shelf and no true minimum.", "top_above_the_reactants_eV": {"rev-vdW-DF2": 1.18, "r²SCAN+rVV10": 1.32, "optB88-vdW": 1.19, "RPBE": 1.13, "range": "0.19 eV, 16% of their mean size (0.14 eV without RPBE)"}, "reaction_energy_eV": {"rev-vdW-DF2": 0.72, "r²SCAN+rVV10": 0.87, "optB88-vdW": 0.67, "RPBE": 0.88, "range": "0.21 eV, 27% of their mean size (0.20 eV without RPBE)", "signs": "agree"}, "rates": {"about": "By transition-state theory, at kT/h over the highest in free energy of the top and the two sides, with no tunnelling, diffusion or count of equivalent paths. Where two fragments meet, a constant is per site, and is to be multiplied by both coverages. The adsorbate's atoms vibrate harmonically on a rigid slab, with imaginary modes and those under 50 cm⁻¹ raised to that, which understates the entropy of what is loosely bound.", "°C": [200, 300, 400], "forward": {"rev-vdW-DF2_zero_point_change_to_the_top_eV": -0.05, "rev-vdW-DF2_prefactor_over_the_top_at_300_°C_per_s": "6.7e+12", "log10_rate_constant_per_s": {"rev-vdW-DF2": [0.8, 2.9, 4.4], "r²SCAN+rVV10": [-0.7, 1.7, 3.4], "optB88-vdW": [0.6, 2.8, 4.3], "RPBE": [1.3, 3.3, 4.8], "range": [2.0, 1.6, 1.4], "range_without_RPBE": [1.5, 1.2, 1.0]}}, "backward": {"rev-vdW-DF2_zero_point_change_to_the_top_eV": -0.02, "rev-vdW-DF2_prefactor_over_the_top_at_300_°C_per_s": "3.8e+12", "log10_rate_constant_per_s": {"rev-vdW-DF2": [7.9, 8.7, 9.3], "r²SCAN+rVV10": [8.1, 8.9, 9.4], "optB88-vdW": [7.2, 8.2, 8.8], "RPBE": [10.1, 10.6, 10.9], "range": [2.9, 2.4, 2.1], "range_without_RPBE": [0.9, 0.7, 0.6]}}}, "in_rev-vdW-DF2": {"apart": {"Al(C2H5)(acac)*": "Al to 3 Al; O to 1 Al (×2); C to 1 Al", "Al(acac)*": "Al to 3 Al; C to 1 Al; O to 1 Al (×2)", "C2H5*": "C to 1 Al"}, "along_the_path": {"before": {"eV_against_the_top_on_the_structures_mesh": -1.19, "parting_Al1–C2_Å": 1.96, "bonded": "Al to 3 Al; O to 1 Al (×2); C to 1 Al"}, "top": {"eV_against_the_top_on_the_structures_mesh": 0.0, "parting_Al1–C2_Å": 2.95, "bonded": "Al to 2 Al; C to 1 Al (×2); O to 1 Al"}, "after": {"eV_against_the_top_on_the_structures_mesh": -0.17, "parting_Al1–C2_Å": 4.08, "bonded": "Al to 3 Al and 1 Cu; C to 1 Al (×2); O to 1 Al"}}, "at_the_top": {"bonds_to_the_slab_Å": {"Al1–Al(s)": [2.48, 3.01], "C2–Al(s)": [2.05], "C17–Al(s)": [2.13], "O22–Al(s)": [1.91]}, "own_bonds_Å": {"C2–C5": 1.53, "C9–C13": 1.5, "Al1–O14": 1.75, "C13–O14": 1.36, "C13–C15": 1.36, "C15–C17": 1.5, "C17–C18": 1.52, "Al1–O22": 1.81, "C17–O22": 1.52}, "bader_charge_e": -2.01, "bader_charges_e": {"Al1": 1.18, "C2": -0.62, "C5": 0.03, "C9": 0.03, "C13": 0.51, "O14": -1.34, "C15": -0.12, "C17": -0.17, "C18": 0.04, "O22": -1.43}, "work_function_eV": {"clean": 4.06, "with_it": 3.92}, "largest_move_of_a_slab_atom_Å": 0.66, "wavenumbers_cm-1": "24i 45 61 79 90 110 123 130 163 186 197 207 219 227 232 252 318 345 403 414 438 486 527 541 595 667 706 746 772 842 874 920 929 979 983 1008 1015 1056 1138 1140 1171 1175 1306 1343 1355 1357 1381 1410 1412 1427 1429 1430 1443 1572 2723 2902 2911 2912 2925 2961 2966 2979 2983 2992 3034 3047", "structure_Å": "Al1 0.00 0.00 2.06; C2 -1.61 -2.44 2.51; H3 -2.66 -2.64 2.80; H4 -1.44 -1.43 2.98; C5 -0.66 -3.45 3.16; H6 -0.73 -3.45 4.26; H7 0.39 -3.27 2.88; H8 -0.91 -4.48 2.82; C9 1.24 3.03 4.10; H10 0.88 2.92 5.14; H11 2.20 3.56 4.10; H12 0.50 3.64 3.56; C13 1.35 1.68 3.47; O14 0.18 0.98 3.49; C15 2.50 1.22 2.89; H16 3.37 1.88 2.98; C17 2.82 -0.10 2.25; C18 3.67 -0.96 3.16; H19 3.94 -1.92 2.68; H20 3.14 -1.18 4.11; H21 4.61 -0.44 3.41; O22 1.56 -0.90 1.94; Al(s) 1.69 -1.64 0.18; Al(s) -0.87 0.47 -0.21; Al(s) -1.65 -2.40 0.46; Al(s) 3.69 0.44 0.39"}}, "notes": ["Whatever has over nine atoms other than H is in a wider cell than the rest. Each energy is taken against its own cell's clean slab."], "doubts": ["Some of these results are doubtful; see the notes after them."], "notes_on_the_results": {"doubts": ["Al(acac)* moves an atom of the slab by 0.81 Å, so it doesn't simply lie on the face as that was cut."]}, "run_times": ["a search for a fragment's poses with the learned potential PET-MAD (132 atoms): 1,146 s on 16 vCPUs (Intel Xeon).", "a search for a step's saddles with the learned potential PET-MAD (132 atoms): 1,784 s on 16 vCPUs (AMD EPYC).", "rev-vdW-DF2 search for a saddle and its ends in our DFT code, with the learned potential PET-MAD choosing the steps, 2 runs (132 atoms): 1,526 to 1,771 s each on 16 vCPUs (AMD EPYC).", "rev-vdW-DF2 relaxation of a slab in our DFT code (110 atoms): 31 s on 16 vCPUs (AMD EPYC).", "rev-vdW-DF2 single point on a slab in our DFT code, with a search for lower electronic states, 3 runs (110 to 132 atoms): 26 to 346 s each on 16 vCPUs (AMD EPYC).", "r²SCAN+rVV10 single point on a slab in our DFT code, with a search for lower electronic states, 2 runs (110 to 132 atoms): 165 to 320 s each on 16 vCPUs (AMD EPYC).", "optB88-vdW single point on a slab in our DFT code, with a search for lower electronic states, 2 runs (110 to 132 atoms): 61 to 135 s each on 16 vCPUs (AMD EPYC).", "RPBE single point on a slab in our DFT code, with a search for lower electronic states, 2 runs (110 to 132 atoms): 47 to 138 s each on 16 vCPUs (AMD EPYC).", "searches for saddles and their ends with a learned potential, and not DFT (132 atoms): 36 s on one shared H100.", "rev-vdW-DF2 force constants of an adsorbate by finite differences in our DFT code, 4 runs (132 atoms): 1,244 to 1,687 s each on 16 vCPUs (AMD EPYC)."]}